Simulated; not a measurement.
{"fragment": "Cl", "formula": "Cl", "covered_by": "Si*, 18 in the cell, or 16.2 a nm²", "face": "Mo(321)", "about": "Part of a network of reactions for the thermal atomic layer deposition of Mo on itself. The slab was cut from the crystal at rev-vdW-DF2's lattice (a = 3.149 Å), and is 8.2 Å thick, with its lowest 45% of atoms held. It has narrow (110) terraces, between close-packed steps. In rev-vdW-DF2's tests of this slab with Cl, CO and an adatom, a finer k-mesh than the energies' moved an energy of adsorption by up to 0.02 eV (0.9%), a wider cell (where the site was the same) by 0.010 eV (0.5%), and more held layers by 0.007 eV (0.4%), where the percentages are of those energies' mean size.", "method": "Plane-wave PAW DFT in our DFT code. rev-vdW-DF2 made the structures and vibrations, from starts that learned potentials proposed, and r²SCAN+rVV10, optB88-vdW and RPBE are single points on those structures. optB88-vdW is close kin to rev-vdW-DF2, so their agreement shows little. RPBE has no dispersion, so it binds large fragments too weakly, to the slab and to each other. A star marks what is adsorbed. Energies are electronic, with no zero-point energy unless they say so. PET-MAD ran with D3 dispersion. The slab is Mo66, with its lowest 30 atoms held, in a cell of 1.11 nm² by 25 Å, with a dipole correction. Its k-mesh is 2×2 shifted for structures and 3×3 for energies, which are extrapolated from a Gaussian smearing of 0.2 eV. Each energy had a search for lower electronic states. rev-vdW-DF2's also tested for a magnet, and the other methods have spin only where it found one. In a bond or a structure the slab's atoms are marked (s) and the layer's (l), and z is from the slab's highest atom under the layer alone. Atoms count as bonded within 1.22 times the sum of their covalent radii plus 0.1 Å, and hollows of different stacking aren't told apart. Wavenumbers are with the slab held still, so by the reduced mass the stretch of a bond to one of its atoms is too low, by up to about half where that atom is much the lighter. The layer is held still too, so the stretch of a heavy atom's bond to one of its light atoms can be several times too low. The layer serves as the surface. Its atoms stay near their places in the lowest arrangement found in which all touch the slab, and none of the slab's moves by over about 1.8 Å. Each energy is taken against that layer alone. Whatever the equation names is added to the whole layer. Whether such a layer would form, or last at a process's temperature, isn't tested here.", "the_layer_alone_in_rev-vdW-DF2": {"copies_by_their_bonds": {"Si to 3 Mo": 5, "Si to 2 Mo": 4, "Si to 6 Mo": 4, "Si to 1 Mo": 2, "Si to 4 Mo": 2, "Si to 5 Mo": 1}, "contacts_of_bonding_length_between_copies": {"Si–Si": 29}}, "known_errors": ["Against 9 binding energies of H, O and small molecules on Ru, Rh and Ir, derived from measurements, the mean absolute error was 0.33 eV (29% of the mean size) in rev-vdW-DF2, 0.49 (43%) in r²SCAN+rVV10, 0.33 (29%) in optB88-vdW and 0.29 (25%) in RPBE. In rev-vdW-DF2, all of them were too strong. RPBE's error is mostly that of NH₃ and two alkanes, which it binds too weakly or not at all. In rev-vdW-DF2, 7 differences between them of over 0.2 eV (0.61 on average) were 25% off, and 100% had the right sign. So rev-vdW-DF2 missed our pass mark (0.2 eV and 25%, with differences under 50% off and 85% right in sign). Trends between faces are barely tested. No measured case had a halogen, a precursor or a large ligand, or was on Mo or a compound.", "That check is of clean faces. Among spectators only two values were checked, water's binding among O on Ru and CO's barrier to burning among O on Rh (with 0.44 of a layer, against the measured 0.5), and the mean absolute error was 0.18 eV (20% of the mean size) in rev-vdW-DF2, 0.33 (37%) in r²SCAN+rVV10, 0.18 (21%) in optB88-vdW and 0.27 (30%) in RPBE. These are too few for a pass.", "A lower arrangement may exist. A fragment that is no step's reactant has seldom had such a start.", "Of 161 random states and tops on covered faces, a search twice as long from another seed found one lower by over 0.1 eV for 29 (18%), by 1.12 eV at most, and only a higher one for 25. It found one for 1 of the 2 that had none.", "In 14 random cases with no spin in the narrower cells, VASP's r²SCAN+rVV10 gave the saddles' heights over their two ends within 0.008 eV of this program's on average (1.0% of their mean size), and 0.04 eV at worst."], "search": "The learned potential PET-MAD relaxed 32 starts. Another learned potential relaxed the lowest again, with more starts. DFT relaxed 5 of the proposed structures.", "reaction": "Cl(g) → Cl*", "its_energy_eV": {"covered": {"rev-vdW-DF2": -3.5, "r²SCAN+rVV10": -3.39, "optB88-vdW": -3.55, "RPBE": -3.18, "range": "0.37 eV, 11% of their mean size (0.16 eV without RPBE)", "signs": "agree"}, "clean": {"rev-vdW-DF2": -4.7, "r²SCAN+rVV10": -4.9, "optB88-vdW": -4.68, "RPBE": -4.27}}, "rise_from_the_clean_face_eV": {"rev-vdW-DF2": 1.2, "r²SCAN+rVV10": 1.51, "optB88-vdW": 1.13, "RPBE": 1.09, "range": "0.42 eV, 34% of their mean size (0.38 eV without RPBE)", "signs": "agree"}, "in_rev-vdW-DF2": {"bonded": "Cl to 1 Si", "bonded_on_the_clean_face": "Cl to 2 Mo", "bonds_to_the_slab_Å": {"Cl1–Si(l)": [2.09]}, "bader_charge_e": -0.73, "work_function_eV": {"the_layer_alone": 4.81, "with_it": 5.01}, "structure_Å": "Cl1 0.00 0.00 4.34; Si(l) 0.42 0.45 2.35"}, "doubts": ["Some of these results are doubtful; see the notes after them."], "notes_on_the_results": {"doubts": ["Cl* moves distant atoms of the slab or the layer by up to 0.62 Å, so its energy may include a change of the face itself."]}, "run_times": ["a search for a fragment's layers with the learned potential PET-MAD (92 atoms): 1,812 s on 16 vCPUs (AMD EPYC).", "anneals by molecular dynamics, and relaxations with a learned potential, and not DFT (84 atoms): 105 s on one shared H100.", "relaxations with a learned potential, and not DFT, 2 runs (84 to 85 atoms): 1 to 8 s each on one shared H100.", "rev-vdW-DF2 relaxation of a slab in our DFT code, 10 runs (84 to 85 atoms): 55 to 318 s each on 16 vCPUs (AMD EPYC, Intel Xeon).", "rev-vdW-DF2 single point on a slab in our DFT code, with a search for lower electronic states, 3 runs (84 to 85 atoms): 36 to 366 s each on 16 vCPUs (AMD EPYC).", "a search for a fragment's poses with the learned potential PET-MAD (85 atoms): 82 s on 16 vCPUs (AMD EPYC).", "r²SCAN+rVV10 single point on a slab in our DFT code, with a search for lower electronic states, 2 runs (84 to 85 atoms): 276 to 361 s each on 16 vCPUs (AMD EPYC, Intel Xeon).", "optB88-vdW single point on a slab in our DFT code, with a search for lower electronic states, 2 runs (84 to 85 atoms): 64 to 78 s each on 16 vCPUs (AMD EPYC, Intel Xeon).", "RPBE single point on a slab in our DFT code, with a search for lower electronic states, 2 runs (84 to 85 atoms): 60 s each on 16 vCPUs (AMD EPYC, Intel Xeon).", "rev-vdW-DF2 force constants of an adsorbate by finite differences in our DFT code (85 atoms): 355 s on 16 vCPUs (Intel Xeon)."]}